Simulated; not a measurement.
{"formula": "CrNi5Pd2", "space_group": "I4/mmm", "property": "plasma frequency and Fermi velocity", "method": {"name": "r²SCAN", "program": "The DFT code and BoltzTraP2 26.3.1", "known_error": "In our tests on 28 metals, its plasma frequencies missed the measured ones by 13% in the median and were mostly too high, most of all in the magnets Fe and FeSn, at 1.7 and 2.6 times the measured."}, "notes": ["BoltzTraP2 interpolated the bands from 525 irreducible k-points. The sums over the Fermi surface are at 300 K, without spin–orbit coupling. The plasma frequency is Drude's, unscreened. All electrons are taken to have one mean free path λ, which isn't calculated. Correlations that make electrons heavier are left out.", "These are the figures of the magnetic order that is given, and can change much with that order.", "The remaining notes are on the crystal's structure and ground state.", "r²SCAN puts the magnetic metals Cr, Fe and Co too low in energy beside many of their compounds, so one that has been made can seem unstable, most of all where that element is among its competing phases.", "r²SCAN can give a metal moments that are too large, or that the real one lacks, and can choose the wrong order."], "caution": "The crystal's structure or ground state is in some doubt; see the notes after the results.", "structure": {"cell": {"a": 3.65, "c": 14.362}, "sites": [["Cr", "2a", 0, 0, 0], ["Ni", "2b", 0, 0, 0.5], ["Ni", "8g", 0, 0.5, 0.1173], ["Pd", "4e", 0, 0, 0.2525]], "relaxed_in": "r²SCAN", "starting_structure": "a calculated one from the Alexandria database"}, "values": {"plasma_frequency_eV": 4.38, "rms_fermi_velocity_1e5_m_per_s": 2.95, "resistivity_times_mean_free_path_1e-16_ohm_m2": 8.66, "lowest_plasma_frequency_eV": 3.46, "highest_plasma_frequency_eV": 4.78, "resistivity_times_mean_free_path_along_best_axis_1e-16_ohm_m2": 7.48, "resistivity_times_mean_free_path_along_worst_axis_1e-16_ohm_m2": 12.7, "spin_polarisation_of_current_percent": 11}, "ground_state": {"method": "r²SCAN", "program": "dft", "energy_above_hull_meV_per_atom": 114, "magnetic_order": "ferromagnetic", "kind_of_order_is_decided_in_this_method": false}, "notes_on_the_results": {"notes": ["The plasma frequency is 4.78 eV in the ab plane and 3.46 along c, with a root mean square of 4.38.", "The resistivity times λ is 7.48 × 10⁻¹⁶ Ω m² in the ab plane and 12.7 along c, with a harmonic mean of 8.66.", "The mean plasma frequency is 3.27 eV for the majority spin and 2.92 eV for the minority spin, which add in squares. In these sums the two spins have 0.50 and 0.51 states per eV and atom, with root-mean-square velocities of 3.14 and 2.76 × 10⁵ m/s. With one relaxation time, the current's spin polarisation is 11%, in favour of the majority spin.", "The remaining notes are on the crystal's structure and ground state.", "The magnetic order is undecided, since the lowest states are too close to rank with confidence."]}, "run_times": {"this_property": ["r²SCAN single point with band energies, 6 runs (8 atoms, 1,024 k-points, spin-polarised): from 13 s (bands at 87 k-points) to 26 s (bands at 263 k-points) on 16 vCPUs (AMD EPYC), summing to 2.0 min.", "BoltzTraP2, band interpolation and Boltzmann transport, 3 runs (8 atoms, 17 bands): from 7 s (87 irreducible k-points) to 11 s (525 irreducible k-points) on 4 vCPUs (AMD EPYC), summing to 27 s.", "Together these used 34 vCPU-minutes."]}}